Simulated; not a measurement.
{"property": "core-level binding energies and their shifts (XPS)", "surface": "hydroxylated monoclinic ZrO₂(001), with 7.5 bridging OH per nm²", "species": "What this step leaves on the surface.", "step": "First ligand exchange, on hydroxylated monoclinic ZrO₂(001), with 7.5 bridging OH per nm²: AlEt₃ monomer binds at O–H and loses Et as C₂H₆", "equation": "O–H* + AlEt₃ → O–AlEt₂* + C₂H₆", "notation": "A star marks what is bound to the surface. Et is ethyl. AlEt₃ arrives as a monomer. Such compounds can form dimers or chains, and the energies leave out what it takes to part those.", "molecules": ["AlEt₃, triethylaluminium", "C₂H₆, ethane"], "structure_from": "r²SCAN+rVV10 in our DFT code relaxed it, after a search with a learned potential. In that functional the step's energy is -3.40 eV, where a negative one is downhill. That doesn't show that the step occurs, and the product may have lower forms.", "series": ["Core levels after a step on several surfaces: AlEt₃ monomer binds at X–H and loses Et as C₂H₆, changing the surface", "Core levels after a step on hydroxylated monoclinic ZrO₂(001), with 7.5 bridging OH per nm²: AlL₃ binds at O–H and loses L as HL, changing the ligand L", "Core levels after a step on hydroxylated monoclinic ZrO₂(001), with 7.5 bridging OH per nm²: AlEt₃ monomer loses one Et after another, the first as it arrives from the gas, changing the number of ligands already lost"], "slab": "The slab was cut from the bulk crystal, with 4 trilayers, of which the lowest is held. Water was split on it, at places that were sought with the learned potential PET-MAD and ranked in r²SCAN+rVV10. Its back has the same ending, which is held too. Here its cell has 72 O, 32 Zr, 25 H, Al and 4 C in all, on 1.07 nm², which makes 0.93 of the added species per nm².", "definition": "A binding energy is the energy that takes one electron out of that atom's core shell, with the other electrons relaxed and the nuclei held, as in the main line of an X-ray photoelectron spectrum (XPS). It counts from the clean face's vacuum level, with the substrate's own lines held where they are on the clean face, as spectra are aligned in practice. A measured spectrum counts from the sample's Fermi level, and so lies several eV lower, so it's the distances between the lines here, the substrate's included, that compare with one. A shift is this line less the other, so that a positive one is a higher binding energy. Its initial-state part is the change in the depth of the shell's Kohn–Sham level without a hole, and its final-state part is the rest, which is negative where the hole is better screened. Satellites, multiplets and vibrations are left out.", "method": "Plane-wave PAW DFT in VASP 6.6.1, in r²SCAN, HSE06 and PBEsol, all on that one structure, with a cutoff of 450 eV, real-space projectors, Gaussian smearing of 0.05 eV, the Γ point, and the Coulomb kernel cut off across the vacuum. The PAW files are O, Zr_sv, H, Al_GW and C. Each energy is the difference of two self-consistent total energies, with and without the hole (ΔSCF). The hole is spherical and has no spin, and the rest of the core is frozen. The runs have no spin. The electron leaves the slab. Our own classical correction turns the thin slab, with a hole in every cell, into a thick solid with one hole. It treats the hole as a charge in a layered dielectric (after Komsa and Pasquarello, Phys. Rev. Lett. 110, 095505, 2013), whose permittivity is the slab's own answer to a field in r²SCAN. With a hole the bands' fillings are held, with few or no empty bands, so VASP's warnings of too few bands and of their order are expected. The energy is minimised until a step gains under 3 meV, or for at most 16 steps (twice, if those still gain over 30), in PBEsol from the ground state's orbitals, and then in each other functional from the last one's. That aims at the state which grows out of the ground state, though where the hole pulls an empty level down, electrons can drift into it. Charges are Bader's, from critic2, and count the hole's own. They're only a rough guide to a shift, since a hole makes its atom's basin swell, and the border between two atoms of one element moves easily. So a species' gain of Bader electrons overstates what the hole draws from the slab, most of all where its atom is bonded to the surface. A bond here is a distance within about 0.4 Å of the sum of two covalent radii. For H that is 0.3 Å, so a line's fragment may be named without an H that bridges to the surface.", "scale": "The calculation gives only differences, so each functional is made to match one measured line of each element, which no shift depends on: Al 2p3/2 at 72.7 eV from the Fermi level in aluminium (as given by Preobrajenski et al., 2021), with HSE06 made to match r²SCAN on AlCl3 gas instead; C 1s at 290.84 eV in CH4 gas (as given by Wang and Chong, 2025); O 1s at 539.9 eV in H2O gas (as given by Ozaki et al., 2016); Zr 3d5/2 at 178.8 eV from the Fermi level in zirconium (as given by the X-Ray Data Booklet), with HSE06 made to match r²SCAN on ZrCl4 gas instead. ", "known_errors": "Our lab check was on OH, water and small molecules on oxides, half of them on TiO₂. r²SCAN missed 14 measured shifts between two lines of one element in one sample by 0.30 eV on average, or 11% of their mean size (HSE06 by 0.31 eV and PBEsol by 0.29 eV), and by 1.1 at most, and had the right sign in 14 of the 14 of 0.2 eV or more. It missed 4 distances between lines of unlike elements by 0.34 eV on average, or 0.16% (HSE06 by 0.26 eV and PBEsol by 0.53 eV), and by 0.5 at most. That met our own marks. It had no case like this one, with such a species on this sort of substrate, so these values' errors may be larger. The scale of Al and Zr is set in a metallic crystal, and carries over to other materials less well. On such scales r²SCAN's binding energies of gases were off from measurements by -0.1 to +0.1 eV for Sn, -1.2 to -0.3 eV for Ti, -1.1 to -0.3 eV for Cr, +0.3 to +0.4 eV for Fe and +0.2 to +0.9 eV for Co (at most 0.3%), and no other element was tested. A distance between such a line and another element's has that error too, and shifts between like compounds should be surer. On the molecules by which we chose the PAW files, r²SCAN's shifts differed on average from those of all-electron PySCF, whose whole core relaxes, by 0.15 eV for Al (6%; 6 molecules; 0.09 eV in the final-state part alone), 0.05 eV for C (1%; 10 molecules; 0.03 eV in the final-state part alone), 0.03 eV for O (2%; 8 molecules; 0.05 eV in the final-state part alone) and 0.05 eV for Zr (2%; 4 molecules; 0.05 eV in the final-state part alone). In tests on a few insulators and semiconductors, a line moved by 0.03 eV on average and 0.16 at most with the holes twice as far apart, at the same coverage (21 holes, in PBEsol); by 0.03 eV on average and 0.10 at most with a thicker slab (9 holes, in PBEsol); by 0.01 eV on average and 0.08 at most with a finer k-mesh (15 holes, in PBEsol); by 0.03 eV on average and 0.13 at most with a cutoff of 600 eV and exact projectors (9 holes, in r²SCAN). Between our thin slabs of one compound, the distance of the substrate's own lines from each other varies by up to about 0.4 eV (0.7 in SrTiO₃). No shift of a surface species from a free molecule was checked against measurements, and such a one also has the error of the face's vacuum level. The lines are for this coverage, and include the field of the species in the other cells. In three PBEsol tests outside metals, a quarter of the coverage moved a line by 0.14 to 0.37 eV, or 14 to 27% of the species' change to the vacuum level. A line also depends on its structure: bonds 0.02 Å shorter moved one molecule's Hf 4f by 0.22 eV.", "substrate": {"about": "Its own lines are of a hole on one atom near the clean slab's middle, which is only 5 Å under its outermost atoms, moved by their initial-state shifts to the mean of that element's atoms there.", "binding_energy_eV": {"Zr 3d5/2": {"r²SCAN": 186.62, "HSE06": 186.68, "PBEsol": 186.25}, "O 1s": {"r²SCAN": 535.02, "HSE06": 535.05, "PBEsol": 535.13}}, "standard_deviation_of_those_atoms'_levels_in_r²SCAN_eV": {"Zr": 0.03, "O": 0.14}, "electronic_permittivity_in_the_slab's_middle_in_r²SCAN": 4.6, "change_of_the_vacuum_level_from_the_clean_face's_in_r²SCAN_eV": 0.26}, "lines": [{"line": "Al 2p3/2", "atom": "Al1", "which_is": "Al in C4H10Al, bonded to 2 C, and to 2 O of the surface", "atoms_like_it_with_itself": 1, "bond_lengths_ang": {"C": [1.98, 1.98], "surface O": [1.8, 1.86]}, "height_over_the_clean_face's_outermost_heavy_atom_ang": 1.1, "binding_energy_eV": {"r²SCAN": 77.34, "HSE06": 77.29, "PBEsol": 77.24}, "shifts": [{"from": "free AlEt3's Al bonded to 3 C", "eV": {"r²SCAN": -1.57, "HSE06": -1.58, "PBEsol": -1.63}, "initial-state_part_in_r²SCAN_eV": -0.37, "final-state_part_in_r²SCAN_eV": -1.2}], "in_r²SCAN": {"bader_charge_without_and_with_the_hole_e": [2.35, 2.54], "species'_gain_of_bader_electrons_with_the_hole": 0.26, "correction_for_the_hole's_images_already_included_eV": 3.34}}, {"line": "C 1s", "atom": "C2", "which_is": "C in C4H10Al, bonded to 2 H, C and Al", "atoms_like_it_with_itself": 2, "bond_lengths_ang": {"H": [1.1, 1.1], "C": [1.54], "Al": [1.98]}, "height_over_the_clean_face's_outermost_heavy_atom_ang": 2.4, "binding_energy_eV": {"r²SCAN": 288.0, "HSE06": 288.05, "PBEsol": 288.1}, "shifts": [{"from": "free AlEt3's C bonded to 2 H, C and Al", "eV": {"r²SCAN": -1.36, "HSE06": -1.35, "PBEsol": -1.38}, "initial-state_part_in_r²SCAN_eV": -0.42, "final-state_part_in_r²SCAN_eV": -0.94}], "in_r²SCAN": {"bader_charge_without_and_with_the_hole_e": [-0.63, -1.3], "species'_gain_of_bader_electrons_with_the_hole": 0.1, "range_of_the_like_atoms'_initial-state_shifts_from_this_one_eV": [0.0, 0.16], "correction_for_the_hole's_images_already_included_eV": 3.55}}, {"line": "C 1s", "atom": "C3", "which_is": "C in C4H10Al, bonded to 3 H and C", "atoms_like_it_with_itself": 2, "bond_lengths_ang": {"H": [1.09, 1.09, 1.1], "C": [1.54]}, "height_over_the_clean_face's_outermost_heavy_atom_ang": 2.7, "binding_energy_eV": {"r²SCAN": 289.18, "HSE06": 289.21, "PBEsol": 289.17}, "shifts": [{"from": "free AlEt3's C bonded to 3 H and C", "eV": {"r²SCAN": -1.17, "HSE06": -1.14, "PBEsol": -1.2}, "initial-state_part_in_r²SCAN_eV": -0.17, "final-state_part_in_r²SCAN_eV": -1.0}], "in_r²SCAN": {"bader_charge_without_and_with_the_hole_e": [-0.01, -1.09], "species'_gain_of_bader_electrons_with_the_hole": 0.09, "range_of_the_like_atoms'_initial-state_shifts_from_this_one_eV": [0.0, 0.33], "correction_for_the_hole's_images_already_included_eV": 3.62}}, {"line": "O 1s", "atom": "O4", "which_is": "surface O bonded to 2 Zr, and to Al of the species", "atoms_like_it_with_itself": 1, "bond_lengths_ang": {"Zr": [2.1, 2.15], "species Al": [1.8]}, "height_over_the_clean_face's_outermost_heavy_atom_ang": -0.1, "binding_energy_eV": {"r²SCAN": 534.72, "HSE06": 534.72, "PBEsol": 534.85}, "shifts": [{"from": "the substrate's own line", "eV": {"r²SCAN": -0.3, "HSE06": -0.33, "PBEsol": -0.28}, "initial-state_part_in_r²SCAN_eV": -0.72, "final-state_part_in_r²SCAN_eV": 0.42}], "in_r²SCAN": {"bader_charge_without_and_with_the_hole_e": [-1.43, -0.86], "correction_for_the_hole's_images_already_included_eV": 3.1}}, {"line": "O 1s", "atom": "O5", "which_is": "surface O bonded to 2 Zr, and to Al of the species", "atoms_like_it_with_itself": 1, "bond_lengths_ang": {"Zr": [2.03, 2.14], "species Al": [1.86]}, "hydrogen_bonds": ["accepted from O, 2.12 Å from the H"], "height_over_the_clean_face's_outermost_heavy_atom_ang": -0.2, "binding_energy_eV": {"r²SCAN": 535.23, "HSE06": 535.24, "PBEsol": 535.32}, "shifts": [{"from": "the substrate's own line", "eV": {"r²SCAN": 0.21, "HSE06": 0.19, "PBEsol": 0.19}, "initial-state_part_in_r²SCAN_eV": -0.16, "final-state_part_in_r²SCAN_eV": 0.37}], "in_r²SCAN": {"bader_charge_without_and_with_the_hole_e": [-1.41, -0.85], "correction_for_the_hole's_images_already_included_eV": 3.1}}], "agreement_of_the_functionals": {"shifts_whose_sign_they_agree_on": 5, "shifts_whose_sign_they_disagree_on": 0, "their_mean_span": "0.04 eV, or 5% of the shifts' mean size"}, "clean_face's_top_atoms'_binding_energies_in_r²SCAN_eV": ["O bonded to H and 2 Zr, 0.0 Å deep: 536.23", "O bonded to 2 Zr, 0.3 Å deep: 534.55", "O bonded to 3 Zr, 1.8 Å deep: 534.93", "O bonded to 4 Zr, 2.6 Å deep: 535.42", "O bonded to H and 2 Zr, 0.7 Å deep: 536.41"], "structure": {"about": "In Å, with z along the outward normal. The atoms with lines are numbered, and the rest of the species and the slab's nearest atoms follow.", "cell_ang": [[10.255, 0.0, 0.0], [0.0, 10.464, 0.0], [0.0, 0.0, 25.0]], "atoms": ["Al1 0.00 0.00 0.00", "C2 -1.51 0.14 1.27", "C3 1.75 -1.76 1.60", "O4 -0.06 1.33 -1.22", "O5 -0.55 -1.15 -1.35", "C -2.77 -0.61 0.81", "H -2.62 -1.69 0.82", "H -3.65 -0.41 1.43", "H -3.05 -0.34 -0.22", "H -1.76 1.20 1.40", "H -1.24 -0.21 2.27", "C 1.79 -0.58 0.61", "H 1.20 -1.50 2.51", "H 1.24 -2.63 1.17", "H 2.75 -2.09 1.90", "H 2.46 -0.84 -0.22", "H 2.30 0.27 1.07", "H 5.57 0.77 -0.59", "Zr 0.82 -2.29 -2.33", "Zr 0.78 2.90 -2.32", "H 8.36 -2.78 -1.21", "Zr -1.30 0.34 -2.68", "H -1.88 2.49 -1.32", "H 3.24 -2.75 -1.27", "O 4.61 -1.18 -1.43", "O 0.22 1.49 -3.76", "O -2.52 1.94 -1.81", "O -0.24 -1.20 -3.95", "H 0.48 -4.46 -0.62", "O 2.07 -0.76 -2.91", "O -0.05 -3.81 -1.09", "O -3.04 -0.75 -2.92", "O -0.53 4.06 -1.39", "O 2.64 1.94 -1.81", "O 5.07 1.40 -1.12", "O 2.63 -3.30 -1.79", "O 7.77 -3.32 -1.77", "Zr 3.84 0.28 -2.59", "Zr 5.94 -2.28 -2.34", "H 3.25 2.51 -1.31", "O 0.22 -3.74 -3.67"]}, "run_times": ["the ground state of a slab in VASP, in PBEsol and then r²SCAN and then HSE06, with its answer to a field (134 atoms): 2,051 s on 16 vCPUs (AMD EPYC).", "a core hole of a slab in VASP, in PBEsol and then r²SCAN and then HSE06, 5 runs (134 atoms): 1,141 to 1,874 s each on 16 vCPUs (AMD EPYC)."]}